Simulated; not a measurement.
{"formula": "Cs3IrF7", "space_group": "P4/mbm", "property": "magnetic ground state among collinear orders", "method": {"name": "r²SCAN", "program": "The DFT code, and the DFT code for spin–orbit coupling, in r²SCAN's locally collinear form", "known_error": "On insulators without a U in our tests, it told rightly whether a magnet has a net moment or is an antiferromagnet in 124 of 135, missed measured ordered moments by 0.4 μB on average, and gave an order to 9 of 22 that really have none. Its competing phases and elements may have used any of our builds. Put on one zero, their energies agreed within 0.13 meV per atom in nine of ten, but about one magnetic run in fifty ended in another state."}, "notes": ["The moments are spins alone, and a site's is that within a sphere whose radius is about 0.4 of its atom's shortest bond. That holds only a third to three quarters of a 4d or 5d ion's spin.", "A label such as F2 counts that element's sites, in the structure's order.", "The values with spin–orbit coupling rest on a further run, with no atom moved and the spins started along c. All the others leave it out.", "The magnetic orders were compared without spin–orbit coupling, which is strong on Ir, and can change which is lowest."], "caution": "Some of these results are doubtful; see the notes after them.", "values": {"magnetic_order": "ferromagnetic", "kind_of_order_is_decided_in_this_method": false, "net_moment_μB_per_formula_unit": 1.0, "magnetisation_T": 0.052, "site_moments_μB": {"Ir": 0.51, "F2": 0.06}, "with_spin_orbit": {"sizes_of_spin_moments_μB": {"Ir": 0.1}, "net_spin_moment_μB_per_formula_unit": 0.21}, "without_it_on_the_same_k_points": {"sizes_of_spin_moments_μB": {"Ir": 0.52}, "net_spin_moment_μB_per_formula_unit": 1.0}, "list_of_orders": [{"order": "spins opposed in half of the Ir–Ir pairs at 5.97 Å and none at 6.35 Å", "energy_meV_per_magnetic_atom": -0.1}, {"order": "spins opposed in half of the Ir–Ir pairs at 5.97 Å and all at 6.35 Å", "energy_meV_per_magnetic_atom": -0.1}, {"order": "spins opposed in all of the Ir–Ir pairs at 5.97 Å and all at 6.35 Å", "energy_meV_per_magnetic_atom": 0.0}, {"order": "spins opposed in all of the Ir–Ir pairs at 5.97 Å and none at 6.35 Å", "energy_meV_per_magnetic_atom": 0.0}, {"order": "parallel spins", "energy_meV_per_magnetic_atom": 0}]}, "structure": {"cell": {"a": 8.437, "c": 6.347}, "sites": [["Cs", "2a", 0, 0, 0], ["Cs", "4h", 0.1875, 0.6875, 0.5], ["Ir", "2d", 0, 0.5, 0], ["F", "2b", 0, 0, 0.5], ["F", "4g", 0.1615, 0.6615, 0], ["F", "8k", 0.3849, 0.8849, 0.2193]], "relaxed_in": "r²SCAN", "starting_structure": "a calculated one from the Alexandria database"}, "ground_state": {"method": "r²SCAN", "program": "The DFT code, and the DFT code for spin–orbit coupling, in r²SCAN's locally collinear form", "energy_above_hull_meV_per_atom": 1}, "notes_on_the_results": {"notes": ["By their coarse meshes of k-points, the list's energies can be several meV off.", "The lowest orders that were compared lie within 1 meV per magnetic atom of each other, so in this method the crystal would order only below about 10 K, if at all, unless other pairs of spins couple more strongly.", "The magnetic order is undecided, since the lowest states are too close to rank with confidence. One of them has opposed spins and no net moment, and the values are for another.", "This is the lowest state found from seven collinear starts. The list's distances and energies, per Ir, are from rougher runs with fewer k-points, on the structure relaxed from parallel spins. The differences below zero are too small for those runs to tell, and the lowest had no final run. In the rougher runs, an opposed order at −0.1 meV per Ir has a gap in r²SCAN that is 0.06 eV wider than parallel spins'. The list leaves out further states, from 0.0 up.", "Without a U, the gap in r²SCAN of a compound with moments on an open d shell can be several times too narrow.", "The two runs' gaps are 0.85 eV with the coupling and 0.55 eV without it, and the gap that is given adds that change to the ground state's own.", "With spin–orbit coupling, Ir's spin density can point many ways within each atom, and r²SCAN has no unique form for that. The run with it takes the locally collinear form, which follows the spin's direction at each point. The gap and Ir's spin can depend strongly on that choice, and on the code. The projected form, which is the DFT code's default and takes only the spin along one axis, tends to give narrower gaps, and the multicollinear form wider ones. None is known to be the most accurate.", "The integral of the spin density's size, whatever its direction, is 1.08 μB per formula unit with the coupling and 1.09 without it."]}}